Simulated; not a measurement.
{"formula": "Ca3In2Ga4", "space_group": "C2/m", "property": "relaxed structure and formation energy", "method": {"name": "r²SCAN", "program": "dft", "known_error": "On alloys and other crystals with few anions or none in our tests, it missed measured formation enthalpies by 0.05 eV per atom and volumes by 1.5% on average. Its competing phases and elements may have used any of our builds. Put on one zero, their energies agreed within 0.13 meV per atom in nine of ten, but about one magnetic run in fifty ended in another state."}, "notes": ["A learned potential took the relaxation's first steps, and DFT finished it. No distortion of lower symmetry was looked for, except any that an order of spins or orbitals brings, so the crystal may be unstable against one.", "The hull is built from a list of measured and predicted phases of these elements, in the same method. Most of those were relaxed by a learned potential and then loosely by DFT, which in a few left the potential's cell as it was.", "The states at the Fermi level are averaged over about 0.1 eV.", "A label such as Ca1 counts that element's sites, in the structure's order.", "The formation energy is relative to fcc Ca, tetragonal In and α-Ga."], "structure": {"cell": {"a": 11.184, "b": 4.496, "c": 8.947, "beta": 107.75}, "sites": [["Ca", "2a", 0, 0, 0], ["Ca", "4i", 0.3636, 0, 0.3143], ["In", "4i", 0.3431, 0, 0.6859], ["Ga", "4i", 0.0906, 0, 0.4369], ["Ga", "4i", 0.2861, 0, 0.9601]], "relaxed_in": "r²SCAN", "before_relaxation": {"source": "a calculated one from the Alexandria database", "space_group": "C2/m", "cell": {"a": 11.178, "b": 4.599, "c": 9.009, "beta": 109.72}, "sites": [["Ca", "2a", 0, 0, 0], ["Ca", "4i", 0.3575, 0, 0.3177], ["In", "4i", 0.3514, 0, 0.6926], ["Ga", "4i", 0.0881, 0, 0.4322], ["Ga", "4i", 0.2854, 0, 0.9609]]}}, "values": {"formation_energy_eV_per_atom": -0.53, "energy_above_hull_meV_per_atom": 69, "cohesive_energy_eV_per_atom": 3.02, "band_gap_eV": 0.0, "states_at_fermi_level_per_eV_per_atom": 0.37, "unenhanced_sommerfeld_coefficient_mJ_per_K2_per_mol_of_atoms": 0.88, "density_g_per_cm3": 4.87, "volume_Å3_per_atom": 23.8, "magnetic_order": "none", "dimensions_of_bonding": 3, "is_polar": false, "nearest_neighbours_Å": {"Ga–Ga": 2.56, "In–Ga": 2.7, "Ca–Ga": 3.02}, "neighbours": {"Ca1": "8 Ga (4 at 3.22, 2 at 3.33 and 2 at 3.73 Å) and 4 In at 3.61 Å", "Ca2": "8 Ga at 3.02 to 3.55 Å and 4 In (2 at 3.22, 1 at 3.28 and 1 at 3.40 Å)", "In": "4 Ga (2 at 2.70, 1 at 2.72 and 1 at 3.02 Å) and 6 Ca at 3.22 to 3.61 Å", "Ga1": "1 Ga at 2.60 Å, 3 In (2 at 2.70 and 1 at 3.02 Å) and 6 Ca at 3.09 to 3.73 Å", "Ga2": "2 Ga at 2.56 Å, 1 In at 2.72 Å and 6 Ca at 3.02 to 3.37 Å"}, "shortest_distances_of_other_pairs_Å": {"Ca–Ca": 3.76}, "lowest_mixture_of_other_formulas": [{"formula": "CaGa2", "space_group": "P6_3/mmc", "share_of_atoms": 0.667, "formation_energy_eV_per_atom": -0.601, "structure_is_from": "the Materials Project"}, {"formula": "CaIn2", "space_group": "P6_3/mmc", "share_of_atoms": 0.333, "formation_energy_eV_per_atom": -0.594, "structure_is_from": "the Materials Project"}], "energy_above_that_mixture_meV_per_atom": 69}, "notes_on_the_results": {"notes": ["Another structure of this formula, one from the Materials Project in space group P3m1, lies 34 meV per atom below the crystal. That structure has a formation energy of −0.563 eV per atom and 23.0 Å³ per atom, and is listed with 18 atoms in its primitive cell. On its own mesh of k-points, that structure's gap is zero in r²SCAN.", "No lower state came from starting with parallel or opposed spins."]}, "run_times": {"relaxation_and_ground_state": ["The learned potential PET-MAD, first guess at the structure, which DFT may not use (9 atoms): 11 s on 4 vCPUs (AMD EPYC).", "r²SCAN single point, 3 runs (9 atoms): from 14 s (180 k-points, light settings) to 18 s (50 k-points, spin-polarised) on 4 vCPUs (Intel Xeon), summing to 46 s.", "r²SCAN single point, 8 runs: from 9 s (9 atoms, 180 k-points, spin-polarised, light settings) to 36 s (18 atoms, 96 k-points, spin-polarised, light settings) on 16 vCPUs, summing to 2.4 min.", "r²SCAN relaxation (9 atoms, 200 k-points, 5 steps): 7 s on 16 vCPUs (AMD EPYC).", "r²SCAN single point with band energies (9 atoms, 240 k-points, bands at 264 k-points): 35 s on 16 vCPUs (Intel Xeon).", "Together these used 53 vCPU-minutes."]}}